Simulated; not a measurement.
{"formula": "ZrSe3", "space_group": "P2_1/m", "property": "vacancy", "of": {"defect": "Zr vacancy", "charge": 0}, "method": {"name": "r²SCAN+rVV10 supercell, relaxed in a fixed cell", "program": "dft", "known_error": "In 25 pure metals the vacancy's energy was 0.3 eV from the measured one on average and up to 1.1 eV off, and five vacancies other than O's in compounds with a gap were 0.2 to 1.1 eV too low; no alloy or metallic compound was checked, and of magnetic compounds only two oxides, whose O vacancies were 0.3 and 0.9 eV too high."}, "notes": ["It is in a supercell of 64 atoms that repeats every 12.1 Å.", "In the compound the chemical potential of Zr is at most its element's, and wherever it is lower, the vacancy costs less by as much.", "Only the neutral defect was calculated, though in a crystal with a gap a charged one may cost less."], "caution": "Some of these results are doubtful; see the notes after them.", "values": {"formation_energy_with_its_atom_put_in_its_element_eV": 7.09, "element_as": "ω-Zr (space group P6/mmm, lower in r²SCAN+rVV10 than its usual form)", "change_of_net_moment_muB": 0.0}, "structure": {"cell": {"a": 5.438, "b": 3.762, "c": 9.494, "beta": 97.56}, "sites": [["Zr", "2e", 0.2144, 0.25, 0.3435], ["Se", "2e", 0.0446, 0.25, 0.8267], ["Se", "2e", 0.6141, 0.25, 0.8326], ["Se", "2e", 0.737, 0.25, 0.4456]], "relaxed_in": "r²SCAN+rVV10", "starting_structure": "a measured one from the Crystallography Open Database"}, "ground_state": {"method": "r²SCAN+rVV10", "program": "dft", "energy_above_hull_meV_per_atom": 0, "magnetic_order": "none"}, "notes_on_the_results": {"notes": ["With no atom moved, it would take 7.94 eV in a run without spin, and perhaps far less with spin.", "Relaxing moves the nearest atoms: 8 Se by between 1.17 Å inwards and 0.30 Å outwards. The distances that shorten by 0.4 Å or more, to under 3.6 Å, are 2 Se–Se from 3.80 to 2.51 Å, 2 Se–Se from 3.55 to 3.02 Å and 1 Se–Se from 4.44 to 3.09 Å.", "The crystal's gap in r²SCAN+rVV10 is 0.61 eV, and the vacancy leaves no level deep in it, and no free electrons or holes.", "A learned potential (PET-OMat) gave DFT its first guess. It also pushed the atoms around this vacancy to look for other minima, and the lowest that it reached in that way led DFT to a higher form. Six further starting structures for DFT had a new bond or two between the vacancy's anions. One of those gave the lowest form, though those anions moved apart again. Also relaxed: the same site from a pushed guess, 0.06 eV higher (its largest move is Se's 1.67 Å and its shortest new contact is Se–Se at 2.46 Å); the same site from a starting structure with bonded anions, 0.10 eV higher (its largest move is Se's 1.66 Å and its shortest new contact is Se–Se at 2.46 Å); the same site from its first guess, 0.50 eV higher (its largest move is Se's 0.45 Å, its shortest new contact is Se–Se at 3.13 Å and its highest filled level lies about 0.2 eV above the valence band); the same site from a starting structure with bonded anions, 0.67 eV higher; the same site from a starting structure with bonded anions, 0.90 eV higher.", "The remaining notes are on the crystal's structure and ground state.", "At its size, the gap in r²SCAN+rVV10 is typically 20 to 40% too narrow, by our tests, and can be under half the real one."]}, "run_times": {"this_property": ["The learned potential PET-OMat, relaxations of a supercell with a vacancy (63 atoms, 1 defect position): 38 s on 16 vCPUs (Intel Xeon).", "r²SCAN+rVV10 relaxation in a fixed cell, 14 runs (2×2×2 k-mesh): from 69 s (63 atoms, 7 steps) to 17 min (63 atoms, spin-polarised, 22 steps) on 16 vCPUs (AMD EPYC), summing to 59 min.", "r²SCAN+rVV10 single point, 23 runs (63 atoms): from 37 s (2×2×2 k-mesh) to 6.9 min (3×3×3 k-mesh, spin-polarised) on 16 vCPUs (AMD EPYC), summing to 49 min.", "r²SCAN+rVV10 single point, 2 runs (8 atoms): 8 s (64 k-points) and 16 s (216 k-points) on 4 vCPUs (AMD EPYC).", "Together these used 29 vCPU-hours.", "Its runs, timed or not, include those on the perfect crystal, but not any shared ones behind its element's energy."]}}